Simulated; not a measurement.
{"formula": "Mn3Pd4Sn", "space_group": "I4/mmm", "property": "plasma frequency and Fermi velocity", "method": {"name": "r²SCAN", "program": "The DFT code and BoltzTraP2 26.3.1", "known_error": "In our tests on 28 metals, its plasma frequencies missed the measured ones by 13% in the median and were mostly too high, most of all in the magnets Fe and FeSn, at 1.7 and 2.6 times the measured."}, "notes": ["BoltzTraP2 interpolated the bands from 387 irreducible k-points. The sums over the Fermi surface are at 300 K, without spin–orbit coupling. The plasma frequency is Drude's, unscreened. All electrons are taken to have one mean free path λ, which isn't calculated. Correlations that make electrons heavier are left out.", "These are the figures of the magnetic order that is given, and can change much with that order.", "The remaining notes are on the crystal's structure and ground state.", "r²SCAN can give a metal moments that are too large, or that the real one lacks, and can choose the wrong order.", "r²SCAN's large moments on Mn made several metals' volumes over 5% too large in our tests."], "caution": "The crystal's structure or ground state is in some doubt; see the notes after the results.", "values": {"plasma_frequency_eV": 3.45, "rms_fermi_velocity_1e5_m_per_s": 4.78, "resistivity_times_mean_free_path_1e-16_ohm_m2": 21.6, "lowest_plasma_frequency_eV": 3.03, "highest_plasma_frequency_eV": 3.65, "resistivity_times_mean_free_path_along_best_axis_1e-16_ohm_m2": 19.5, "resistivity_times_mean_free_path_along_worst_axis_1e-16_ohm_m2": 27.5, "spin_polarisation_of_current_percent": 27}, "structure": {"cell": {"a": 4.136, "c": 14.559}, "sites": [["Mn", "2a", 0, 0, 0], ["Mn", "4e", 0, 0, 0.2499], ["Pd", "8g", 0, 0.5, 0.1286], ["Sn", "2b", 0, 0, 0.5]], "relaxed_in": "r²SCAN", "starting_structure": "a calculated one from the Alexandria database"}, "ground_state": {"method": "r²SCAN", "program": "dft", "energy_above_hull_meV_per_atom": 33, "magnetic_order": "ferrimagnetic", "kind_of_order_is_decided_in_this_method": false}, "notes_on_the_results": {"notes": ["The plasma frequency is 3.65 eV in the ab plane and 3.03 along c, with a root mean square of 3.45.", "The resistivity times λ is 19.5 × 10⁻¹⁶ Ω m² in the ab plane and 27.5 along c, with a harmonic mean of 21.6.", "The mean plasma frequency is 2.75 eV for the majority spin and 2.08 eV for the minority spin, which add in squares. In these sums the two spins have 0.14 and 0.17 states per eV and atom, with root-mean-square velocities of 5.64 and 3.91 × 10⁵ m/s. With one relaxation time, the current's spin polarisation is 27%, in favour of the majority spin.", "The remaining notes are on the crystal's structure and ground state.", "The crystal's relaxation moved far from the starting structure.", "The magnetic order is undecided, since the lowest states are too close to rank with confidence.", "In its magnetic order, a distortion shifts atoms by up to 0.03 Å, which is averaged out in the structure that is given."]}, "run_times": {"this_property": ["r²SCAN single point with band energies, 5 runs (8 atoms, 800 k-points, spin-polarised): from 21 s (bands at 65 k-points) to 40 s (bands at 387 k-points) on 16 vCPUs (AMD EPYC), summing to 2.7 min.", "BoltzTraP2, band interpolation and Boltzmann transport, 3 runs (8 atoms, 10 bands): from 10 s (65 irreducible k-points) to 14 s (387 irreducible k-points) on 4 vCPUs (AMD EPYC), summing to 34 s.", "Together these used 45 vCPU-minutes."]}}